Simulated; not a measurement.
{"material": "amorphous Si₃N₄ on SiGe", "family": "amorphous insulators on silicon, germanium and other cubic channels", "design": {"channel": "SiGe", "host": "Si", "guest": null, "share": 0.3, "nitrogen": 1}, "what": "one periodic stack of amorphous Si₃N₄ and SiGe(001), with two interfaces", "formula": "Ge44N104Si114", "method": "A stack is periodic, with two abrupt interfaces on SiGe(001), and has no native oxide, interlayer, hydrogen or fixed charge. The insulator has just enough extra anions to take the electrons of the faces' cut bonds. The channel is an unstrained, ordered cell of eight atoms, and not a random alloy. The insulator was melted and quenched between the faces by the learned potential PET-MAD, with every mass set to 25 u, under restraints that keep the channel whole, its back bonds free of anions, the anions apart and the film unpolarised. Then r²SCAN relaxed it for up to about eight steps at one k-point, with the channel's inner planes held, and lined up the two sides by the potentials at their atoms. The insulator's edges are medians over 4 cells of the glass alone, which PET-MAD quenched and r²SCAN relaxed. They are from PBE0 with 1/ε∞ of exact exchange, in one snapshot of PET-MAD's zero-point and 300 K vibrations. The channel's edges are HSE06's at r²SCAN's lattice, with the valence edge raised as spin–orbit coupling raises r²SCAN's. The code is our DFT code, but for the channel's lattice and spin–orbit shift and the glass's ε∞, which are VASP's.", "check_against_measurements": {"summary": "This method failed its check, against internal photoemission from one group on 12 channels and photoemission from seven groups on silicon. Between channels, a change in the insulator's conduction edge over the channel's valence edge was 0.68 eV off (root mean square), where 0.5 was allowed and predicting no change gives 0.70. A change of insulator was 0.69 eV off for electrons, against 0.64, and 0.87 for holes, against 0.92. Without silica, both were about twice as far off as predicting no change. Against internal photoemission, the conduction edges of insulators other than silica lay 0.5 eV too low on silicon, on average, and 0.5 eV too high on germanium. Barriers for holes were 0.7 eV too high on average, and Al₂O₃'s and HfO₂'s on silicon 0.9 to 2.3 eV too high. Nine of the alloy channels weren't compared, SiGe among them. The channel's gap, which the barrier for electrons subtracts, is unchecked, as are the density, the permittivity and the bonds.", "properties": {}}, "caveats": ["The potential feels no long-range field, and it sets where the ions near the interface end up, and so the interface's dipole. Melting eight pairs again in r²SCAN moved their mean barriers by up to 0.7 eV, and the standard errors leave that out.", "A stack has a gap if r²SCAN gives it over 0.3 eV at its one k-point. The others are averaged in, and the mean is unsound if they are the majority.", "By our own rule, a cell is partly crystallised if its cations' strongest Bragg peak is over half a perfect crystal's. Glassy ones have 0.15 to 0.4 of it, and some lie between.", "The hybrid's gaps of these glasses can miss those of real films by about 2 eV either way. Silica's is 9.9 eV against a measured 8.9 (Afanas'ev and Stesmans, 2000)."], "this_stack": {"electron_barrier_ev": null, "hole_barrier_ev": null, "r2scan_gap_at_one_k_point_ev": 0.014}, "mean_of_all_stacks": {"electron_barrier_ev": null, "hole_barrier_ev": null, "percent_with_a_gap": 20.0}, "partly_crystallised": false, "strongest_bragg_peak_of_the_cations": 0.21, "mean_atom_of_the_channel_faces": {"bonds_to_insulator_anions": 1.812, "bonds_to_insulator_cations": 0.312, "bonds_along_the_face": 0.0, "share_with_under_four_bonds": 0.125}, "largest_force_left_ev_angstrom": 0.054, "quench_ps": 14.1, "structure_from_learned_potential": {"lattice_angstrom": [[11.106, 0.0, 0.0], [0.0, 11.106, 0.0], [0.0, 0.0, 32.809]], "sites_fractional": [["Si", 0.9704, 0.9952, 0.4251], ["Ge", 0.3297, 0.2717, 0.4503], ["Si", 0.0136, 0.5559, 0.4316], ["Ge", 0.2345, 0.7396, 0.4244], ["Si", 0.5129, 0.9891, 0.4193], ["Ge", 0.7162, 0.2208, 0.4299], ["Si", 0.4746, 0.5102, 0.4204], ["Ge", 0.7542, 0.781, 0.4161], ["Si", 0.1013, 0.3919, 0.3874], ["Ge", 0.3746, 0.1317, 0.3873], ["Si", 0.1135, 0.882, 0.3843], ["Ge", 0.3601, 0.629, 0.3756], ["Si", 0.6199, 0.3826, 0.3859], ["Ge", 0.8743, 0.1388, 0.3833], ["Si", 0.6164, 0.8766, 0.372], ["Ge", 0.8858, 0.6394, 0.3801], ["Si", 0.0032, 0.2585, 0.3412], ["Ge", 0.2447, 0.0062, 0.3423], ["Si", 0.0083, 0.7574, 0.3376], ["Ge", 0.2335, 0.4915, 0.3392], ["Si", 0.5036, 0.2516, 0.3415], ["Ge", 0.7523, 0.0076, 0.3377], ["Si", 0.4964, 0.7445, 0.3358], ["Ge", 0.7513, 0.5013, 0.3418], ["Si", 0.1223, 0.125, 0.2962], ["Ge", 0.3778, 0.375, 0.2962], ["Si", 0.1223, 0.625, 0.2962], ["Ge", 0.3778, 0.875, 0.2962], ["Si", 0.6223, 0.125, 0.2962], ["Ge", 0.8778, 0.375, 0.2962], ["Si", 0.6223, 0.625, 0.2962], ["Ge", 0.8778, 0.875, 0.2962], ["Si", 0.0027, 0.0, 0.2539], ["Ge", 0.2472, 0.25, 0.2539], ["Si", 0.0027, 0.5, 0.2539], ["Ge", 0.2472, 0.75, 0.2539], ["Si", 0.5027, 0.0, 0.2539], ["Ge", 0.7472, 0.25, 0.2539], ["Si", 0.5027, 0.5, 0.2539], ["Ge", 0.7472, 0.75, 0.2539], ["Si", 0.1223, 0.375, 0.2116], ["Ge", 0.3778, 0.125, 0.2116], ["Si", 0.1223, 0.875, 0.2116], ["Ge", 0.3778, 0.625, 0.2116], ["Si", 0.6223, 0.375, 0.2116], ["Ge", 0.8778, 0.125, 0.2116], ["Si", 0.6223, 0.875, 0.2116], ["Ge", 0.8778, 0.625, 0.2116], ["Si", 0.0027, 0.25, 0.1693], ["Ge", 0.2472, 0.0, 0.1693], ["Si", 0.0027, 0.75, 0.1693], ["Ge", 0.2472, 0.5, 0.1693], ["Si", 0.5027, 0.25, 0.1693], ["Ge", 0.7472, 0.0, 0.1693], ["Si", 0.5027, 0.75, 0.1693], ["Ge", 0.7472, 0.5, 0.1693], ["Si", 0.1223, 0.125, 0.1269], ["Ge", 0.3778, 0.375, 0.1269], ["Si", 0.1223, 0.625, 0.1269], ["Ge", 0.3778, 0.875, 0.1269], ["Si", 0.6223, 0.125, 0.1269], ["Ge", 0.8778, 0.375, 0.1269], ["Si", 0.6223, 0.625, 0.1269], ["Ge", 0.8778, 0.875, 0.1269], ["Si", 0.0036, 0.9978, 0.0883], ["Ge", 0.244, 0.2582, 0.0841], ["Si", 0.0017, 0.4988, 0.0817], ["Ge", 0.2594, 0.736, 0.0873], ["Si", 0.508, 0.9959, 0.0862], ["Ge", 0.7553, 0.2446, 0.0856], ["Si", 0.5078, 0.4978, 0.0806], ["Ge", 0.7478, 0.7434, 0.0829], ["Si", 0.1174, 0.3741, 0.0362], ["Ge", 0.4043, 0.1517, 0.0501], ["Si", 0.137, 0.8743, 0.0538], ["Ge", 0.3774, 0.6224, 0.0369], ["Si", 0.6361, 0.365, 0.0403], ["Ge", 0.8819, 0.1133, 0.0438], ["Si", 0.6107, 0.8581, 0.0423], ["Ge", 0.8847, 0.6307, 0.0372], ["Si", 0.0581, 0.1847, 0.0048], ["Ge", 0.2839, 0.9956, 0.0206], ["Si", 0.0231, 0.777, 0.006], ["Ge", 0.2135, 0.5385, 0.9947], ["Si", 0.5289, 0.2426, 0.9945], ["Ge", 0.714, 0.0115, 0.0058], ["Si", 0.4645, 0.7724, 0.9921], ["Ge", 0.7897, 0.4568, 0.9986], ["N", 0.2538, 0.7387, 0.9087], ["Si", 0.4856, 0.6919, 0.6909], ["Si", 0.5766, 0.1401, 0.4893], ["N", 0.2459, 0.2682, 0.9255], ["Si", 0.3722, 0.6354, 0.9135], ["N", 0.2322, 0.472, 0.693], ["Si", 0.6878, 0.9736, 0.5527], ["Si", 0.939, 0.3828, 0.6942], ["Si", 0.2367, 0.9434, 0.567], ["N", 0.0364, 0.755, 0.7338], ["N", 0.176, 0.7064, 0.5286], ["Si", 0.8258, 0.6642, 0.4942], ["Si", 0.8496, 0.2489, 0.5148], ["Si", 0.9393, 0.1669, 0.6649], ["N", 0.5644, 0.9339, 0.9213], ["N", 0.9507, 0.7636, 0.4971], ["Si", 0.0486, 0.069, 0.5225], ["Si", 0.8964, 0.7295, 0.9045], ["N", 0.3909, 0.7287, 0.8162], ["Si", 0.1606, 0.206, 0.6878], ["N", 0.6131, 0.3127, 0.6574], ["N", 0.2397, 0.5285, 0.936], ["Si", 0.286, 0.8067, 0.6384], ["Si", 0.0056, 0.0005, 0.9419], ["Si", 0.9353, 0.2623, 0.9283], ["N", 0.8022, 0.9004, 0.5297], ["Si", 0.5454, 0.7456, 0.4752], ["N", 0.3236, 0.9434, 0.6643], ["Si", 0.7228, 0.7618, 0.8285], ["Si", 0.3998, 0.4203, 0.8503], ["Si", 0.8575, 0.316, 0.8468], ["Si", 0.5764, 0.9623, 0.8659], ["Si", 0.1678, 0.9831, 0.6513], ["Si", 0.0312, 0.7164, 0.6285], ["Si", 0.4038, 0.2493, 0.9197], ["N", 0.7726, 0.6394, 0.5434], ["Si", 0.7622, 0.6008, 0.6753], ["N", 0.3384, 0.5638, 0.5217], ["N", 0.9273, 0.1457, 0.5469], ["Si", 0.2304, 0.1194, 0.9406], ["N", 0.4993, 0.612, 0.4583], ["N", 0.0788, 0.0792, 0.6775], ["N", 0.8359, 0.45, 0.8702], ["Si", 0.7067, 0.5796, 0.7648], ["Si", 0.7225, 0.9929, 0.6252], ["N", 0.9612, 0.7548, 0.5821], ["N", 0.8682, 0.0422, 0.6377], ["N", 0.953, 0.0242, 0.8407], ["N", 0.3621, 0.2296, 0.5709], ["Si", 0.8465, 0.1989, 0.7572], ["N", 0.4956, 0.7029, 0.944], ["N", 0.603, 0.5957, 0.6661], ["N", 0.124, 0.6806, 0.983], ["N", 0.9016, 0.5427, 0.4701], ["N", 0.8452, 0.9059, 0.4357], ["N", 0.394, 0.9112, 0.9863], ["N", 0.4654, 0.7753, 0.5225], ["N", 0.9679, 0.2917, 0.4823], ["Si", 0.465, 0.504, 0.4972], ["Si", 0.8113, 0.9039, 0.9548], ["Si", 0.1248, 0.2978, 0.4896], ["N", 0.7051, 0.7323, 0.4684], ["Si", 0.5737, 0.1736, 0.6718], ["N", 0.388, 0.2127, 0.7883], ["Si", 0.3266, 0.1527, 0.5286], ["N", 0.037, 0.3726, 0.9133], ["N", 0.7639, 0.7693, 0.9346], ["N", 0.8675, 0.2135, 0.884], ["N", 0.4481, 0.4795, 0.8049], ["N", 0.2056, 0.1374, 0.8253], ["N", 0.956, 0.8945, 0.9795], ["Si", 0.4821, 0.0086, 0.9556], ["Si", 0.4966, 0.6185, 0.8271], ["N", 0.1983, 0.9033, 0.8444], ["N", 0.8624, 0.2605, 0.6239], ["Si", 0.1213, 0.8543, 0.7551], ["Si", 0.1635, 0.476, 0.7387], ["Si", 0.8329, 0.0606, 0.8721], ["Si", 0.3448, 0.3758, 0.6775], ["Si", 0.1873, 0.3967, 0.9067], ["N", 0.2122, 0.583, 0.7753], ["N", 0.7037, 0.8641, 0.5954], ["N", 0.8848, 0.3038, 0.796], ["N", 0.4798, 0.1136, 0.7079], ["N", 0.1683, 0.1721, 0.5168], ["Si", 0.8852, 0.5661, 0.8376], ["N", 0.5997, 0.0331, 0.6539], ["N", 0.3999, 0.4636, 0.6396], ["N", 0.8307, 0.541, 0.7914], ["N", 0.4811, 0.8859, 0.4577], ["N", 0.7184, 0.2139, 0.4892], ["N", 0.7765, 0.66, 0.7246], ["Si", 0.9115, 0.7215, 0.7119], ["N", 0.1715, 0.3676, 0.7793], ["N", 0.1081, 0.4454, 0.5105], ["Si", 0.1928, 0.5743, 0.5013], ["N", 0.9902, 0.1547, 0.9583], ["N", 0.4255, 0.2668, 0.8672], ["Si", 0.4731, 0.9626, 0.6828], ["N", 0.0229, 0.5044, 0.8236], ["Si", 0.1701, 0.8647, 0.8928], ["N", 0.6135, 0.8061, 0.8639], ["N", 0.5738, 0.0157, 0.5214], ["N", 0.2696, 0.8375, 0.7667], ["N", 0.6912, 0.0526, 0.8577], ["N", 0.2865, 0.2413, 0.6572], ["N", 0.4824, 0.3231, 0.9555], ["N", 0.6339, 0.6545, 0.8053], ["N", 0.8987, 0.6961, 0.6613], ["N", 0.582, 0.472, 0.5248], ["Si", 0.2893, 0.1819, 0.6097], ["Si", 0.6112, 0.7871, 0.916], ["N", 0.7113, 0.0945, 0.5829], ["N", 0.0045, 0.4661, 0.7332], ["N", 0.5808, 0.0976, 0.9859], ["N", 0.6343, 0.461, 0.7474], ["N", 0.9874, 0.017, 0.4774], ["N", 0.1505, 0.6109, 0.4501], ["N", 0.2366, 0.1833, 0.7327], ["Si", 0.395, 0.2063, 0.7368], ["Si", 0.331, 0.7119, 0.5428], ["Si", 0.3279, 0.6864, 0.7685], ["Si", 0.9502, 0.4356, 0.5035], ["Si", 0.1715, 0.4831, 0.8148], ["N", 0.3525, 0.6882, 0.6611], ["N", 0.6756, 0.4551, 0.6021], ["Si", 0.9447, 0.4488, 0.7802], ["N", 0.4226, 0.3523, 0.7222], ["N", 0.9677, 0.6037, 0.9248], ["Si", 0.4868, 0.4705, 0.7515], ["N", 0.0378, 0.7958, 0.9067], ["N", 0.3064, 0.8124, 0.5855], ["N", 0.1346, 0.6048, 0.6283], ["N", 0.8365, 0.693, 0.8594], ["Si", 0.8846, 0.8999, 0.4861], ["N", 0.3817, 0.0982, 0.9324], ["N", 0.8094, 0.8435, 0.7992], ["Si", 0.8105, 0.7797, 0.5672], ["N", 0.0948, 0.9353, 0.5452], ["N", 0.8353, 0.3956, 0.5366], ["N", 0.8667, 0.2449, 0.7098], ["N", 0.1474, 0.9995, 0.921], ["Si", 0.1028, 0.018, 0.8251], ["N", 0.4336, 0.6177, 0.7364], ["Si", 0.2612, 0.5671, 0.6507], ["N", 0.8708, 0.9907, 0.9171], ["Si", 0.9169, 0.4683, 0.9154], ["Si", 0.555, 0.4694, 0.6373], ["N", 0.8241, 0.4575, 0.6695], ["N", 0.4256, 0.1889, 0.4904], ["N", 0.0471, 0.297, 0.6722], ["N", 0.1891, 0.1083, 0.9925], ["N", 0.2094, 0.0523, 0.605], ["Si", 0.8535, 0.1384, 0.5931], ["N", 0.4093, 0.4148, 0.4552], ["N", 0.8475, 0.3809, 0.9535], ["N", 0.4517, 0.5559, 0.8765], ["Si", 0.4529, 0.9253, 0.5095], ["Si", 0.3322, 0.8723, 0.8178], ["Si", 0.8919, 0.9663, 0.7935], ["N", 0.5985, 0.1031, 0.4385], ["N", 0.0512, 0.9667, 0.7783], ["Si", 0.7548, 0.361, 0.6347], ["Si", 0.7072, 0.4903, 0.5506], ["N", 0.1292, 0.8367, 0.6445], ["N", 0.4326, 0.9926, 0.8395], ["N", 0.5249, 0.8333, 0.6995], ["Si", 0.1188, 0.6706, 0.9295], ["N", 0.8122, 0.0648, 0.7674], ["Si", 0.2274, 0.2269, 0.7823], ["Si", 0.3752, 0.1432, 0.8337], ["N", 0.3325, 0.9959, 0.5306], ["N", 0.2424, 0.4373, 0.8586], ["Si", 0.0475, 0.7865, 0.5383]]}, "structure_after_r2scan": {"lattice_angstrom": [[11.106, 0.0, 0.0], [0.0, 11.106, 0.0], [0.0, 0.0, 32.809]], "sites_fractional": [["Si", 0.9708, 0.9911, 0.4251], ["Ge", 0.3296, 0.2664, 0.4508], ["Si", 0.0142, 0.5518, 0.4317], ["Ge", 0.2279, 0.7223, 0.4168], ["Si", 0.5146, 0.9849, 0.4186], ["Ge", 0.7178, 0.216, 0.4288], ["Si", 0.4813, 0.501, 0.4196], ["Ge", 0.7571, 0.7771, 0.4156], ["Si", 0.1006, 0.3908, 0.3853], ["Ge", 0.3732, 0.1308, 0.3865], ["Si", 0.1145, 0.8814, 0.3841], ["Ge", 0.3736, 0.6226, 0.3746], ["Si", 0.623, 0.376, 0.3856], ["Ge", 0.8773, 0.136, 0.3835], ["Si", 0.6208, 0.8742, 0.3714], ["Ge", 0.8863, 0.6325, 0.3789], ["Si", 0.0024, 0.2554, 0.3402], ["Ge", 0.2464, 0.0045, 0.3416], ["Si", 0.0076, 0.7549, 0.3374], ["Ge", 0.233, 0.4923, 0.339], ["Si", 0.5031, 0.2492, 0.3413], ["Ge", 0.7541, 0.0076, 0.3376], ["Si", 0.499, 0.7469, 0.3348], ["Ge", 0.749, 0.497, 0.3408], ["Si", 0.1223, 0.125, 0.2962], ["Ge", 0.3778, 0.375, 0.2962], ["Si", 0.1223, 0.625, 0.2962], ["Ge", 0.3778, 0.875, 0.2962], ["Si", 0.6223, 0.125, 0.2962], ["Ge", 0.8778, 0.375, 0.2962], ["Si", 0.6223, 0.625, 0.2962], ["Ge", 0.8778, 0.875, 0.2962], ["Si", 0.0027, 0.0, 0.2539], ["Ge", 0.2472, 0.25, 0.2539], ["Si", 0.0027, 0.5, 0.2539], ["Ge", 0.2472, 0.75, 0.2539], ["Si", 0.5027, 0.0, 0.2539], ["Ge", 0.7472, 0.25, 0.2539], ["Si", 0.5027, 0.5, 0.2539], ["Ge", 0.7472, 0.75, 0.2539], ["Si", 0.1223, 0.375, 0.2116], ["Ge", 0.3778, 0.125, 0.2116], ["Si", 0.1223, 0.875, 0.2116], ["Ge", 0.3778, 0.625, 0.2116], ["Si", 0.6223, 0.375, 0.2116], ["Ge", 0.8778, 0.125, 0.2116], ["Si", 0.6223, 0.875, 0.2116], ["Ge", 0.8778, 0.625, 0.2116], ["Si", 0.0027, 0.25, 0.1693], ["Ge", 0.2472, 0.0, 0.1693], ["Si", 0.0027, 0.75, 0.1693], ["Ge", 0.2472, 0.5, 0.1693], ["Si", 0.5027, 0.25, 0.1693], ["Ge", 0.7472, 0.0, 0.1693], ["Si", 0.5027, 0.75, 0.1693], ["Ge", 0.7472, 0.5, 0.1693], ["Si", 0.1223, 0.125, 0.1269], ["Ge", 0.3778, 0.375, 0.1269], ["Si", 0.1223, 0.625, 0.1269], ["Ge", 0.3778, 0.875, 0.1269], ["Si", 0.6223, 0.125, 0.1269], ["Ge", 0.8778, 0.375, 0.1269], ["Si", 0.6223, 0.625, 0.1269], ["Ge", 0.8778, 0.875, 0.1269], ["Si", 0.0037, 0.9971, 0.088], ["Ge", 0.2457, 0.2561, 0.084], ["Si", 0.0013, 0.4982, 0.0811], ["Ge", 0.2595, 0.7354, 0.0871], ["Si", 0.5069, 0.997, 0.0864], ["Ge", 0.757, 0.2437, 0.0851], ["Si", 0.5082, 0.4975, 0.0806], ["Ge", 0.7473, 0.7433, 0.0829], ["Si", 0.1193, 0.3721, 0.0355], ["Ge", 0.4038, 0.1498, 0.0486], ["Si", 0.139, 0.8746, 0.0532], ["Ge", 0.3793, 0.6225, 0.0361], ["Si", 0.6336, 0.3616, 0.0401], ["Ge", 0.8827, 0.1125, 0.0427], ["Si", 0.6105, 0.8595, 0.0425], ["Ge", 0.8861, 0.6346, 0.0364], ["Si", 0.0576, 0.1847, 0.0033], ["Ge", 0.2848, 0.9948, 0.019], ["Si", 0.0282, 0.776, 0.0051], ["Ge", 0.2148, 0.5376, 0.9939], ["Si", 0.53, 0.2403, 0.9932], ["Ge", 0.7146, 0.0085, 0.0051], ["Si", 0.4662, 0.7723, 0.9917], ["Ge", 0.7926, 0.4531, 0.9989], ["N", 0.2582, 0.7373, 0.9077], ["Si", 0.489, 0.684, 0.6902], ["Si", 0.5795, 0.134, 0.4886], ["N", 0.2463, 0.2654, 0.924], ["Si", 0.3745, 0.6338, 0.9134], ["N", 0.2329, 0.466, 0.6921], ["Si", 0.6907, 0.9664, 0.552], ["Si", 0.9405, 0.3769, 0.6936], ["Si", 0.24, 0.9369, 0.5666], ["N", 0.0426, 0.7489, 0.7314], ["N", 0.1796, 0.701, 0.5264], ["Si", 0.8278, 0.6584, 0.4937], ["Si", 0.8528, 0.2415, 0.5141], ["Si", 0.9424, 0.1616, 0.6647], ["N", 0.5643, 0.9321, 0.9197], ["N", 0.9539, 0.7571, 0.4955], ["Si", 0.0508, 0.0622, 0.5226], ["Si", 0.8996, 0.7283, 0.9036], ["N", 0.3945, 0.7249, 0.8152], ["Si", 0.1621, 0.2017, 0.6868], ["N", 0.615, 0.3069, 0.6556], ["N", 0.2381, 0.5269, 0.9343], ["Si", 0.29, 0.7994, 0.6372], ["Si", 0.0073, 0.0005, 0.9415], ["Si", 0.9328, 0.2604, 0.9274], ["N", 0.804, 0.8922, 0.5287], ["Si", 0.5471, 0.7391, 0.4741], ["N", 0.3283, 0.937, 0.6627], ["Si", 0.7238, 0.7585, 0.8283], ["Si", 0.4021, 0.417, 0.8501], ["Si", 0.8547, 0.3137, 0.8464], ["Si", 0.5773, 0.9584, 0.8651], ["Si", 0.1722, 0.9774, 0.6507], ["Si", 0.0352, 0.7109, 0.6279], ["Si", 0.404, 0.2468, 0.919], ["N", 0.7747, 0.6331, 0.5425], ["Si", 0.7647, 0.5938, 0.6747], ["N", 0.3424, 0.5581, 0.5208], ["N", 0.9295, 0.1386, 0.5462], ["Si", 0.2304, 0.1172, 0.9396], ["N", 0.4983, 0.6077, 0.4561], ["N", 0.0817, 0.0743, 0.6755], ["N", 0.8357, 0.4492, 0.8691], ["Si", 0.7094, 0.5779, 0.7643], ["Si", 0.7247, 0.9878, 0.6248], ["N", 0.9649, 0.747, 0.5808], ["N", 0.8693, 0.0382, 0.6372], ["N", 0.9527, 0.0217, 0.8397], ["N", 0.3646, 0.225, 0.5695], ["Si", 0.848, 0.1944, 0.7569], ["N", 0.4971, 0.7022, 0.9433], ["N", 0.6054, 0.5892, 0.665], ["N", 0.1259, 0.6788, 0.9812], ["N", 0.9047, 0.5373, 0.4694], ["N", 0.8472, 0.9013, 0.435], ["N", 0.3943, 0.9096, 0.9844], ["N", 0.4673, 0.7683, 0.5208], ["N", 0.9713, 0.2857, 0.4813], ["Si", 0.4673, 0.4987, 0.4961], ["Si", 0.8144, 0.9015, 0.9547], ["Si", 0.128, 0.2905, 0.4903], ["N", 0.7066, 0.7242, 0.4668], ["Si", 0.5775, 0.1694, 0.6721], ["N", 0.3892, 0.2068, 0.7875], ["Si", 0.329, 0.1452, 0.5281], ["N", 0.0356, 0.3686, 0.9109], ["N", 0.7667, 0.7683, 0.9332], ["N", 0.8634, 0.2108, 0.8832], ["N", 0.4528, 0.4757, 0.8046], ["N", 0.207, 0.1317, 0.8241], ["N", 0.9605, 0.8907, 0.9775], ["Si", 0.4839, 0.0075, 0.9547], ["Si", 0.4992, 0.6161, 0.8274], ["N", 0.1998, 0.8975, 0.8432], ["N", 0.8641, 0.2558, 0.6222], ["Si", 0.1229, 0.8463, 0.7556], ["Si", 0.1642, 0.4711, 0.7382], ["Si", 0.833, 0.0574, 0.8719], ["Si", 0.3464, 0.3698, 0.6771], ["Si", 0.1865, 0.3937, 0.9058], ["N", 0.2166, 0.5769, 0.7743], ["N", 0.707, 0.8585, 0.5947], ["N", 0.8836, 0.3, 0.7952], ["N", 0.4802, 0.1086, 0.7069], ["N", 0.1708, 0.1635, 0.5161], ["Si", 0.8878, 0.5638, 0.8368], ["N", 0.6026, 0.0289, 0.6534], ["N", 0.4009, 0.4572, 0.6388], ["N", 0.8336, 0.5386, 0.7902], ["N", 0.4803, 0.8803, 0.4561], ["N", 0.722, 0.2066, 0.4876], ["N", 0.7782, 0.6559, 0.7232], ["Si", 0.916, 0.7129, 0.7111], ["N", 0.1712, 0.3622, 0.7784], ["N", 0.1104, 0.4407, 0.5083], ["Si", 0.1973, 0.5675, 0.5009], ["N", 0.9896, 0.154, 0.9569], ["N", 0.4272, 0.2632, 0.8662], ["Si", 0.4764, 0.9597, 0.6817], ["N", 0.0247, 0.5019, 0.8221], ["Si", 0.1731, 0.8624, 0.8922], ["N", 0.6145, 0.8018, 0.8633], ["N", 0.5781, 0.0072, 0.5194], ["N", 0.2719, 0.8323, 0.7658], ["N", 0.6938, 0.0452, 0.8546], ["N", 0.2879, 0.2366, 0.6559], ["N", 0.4847, 0.3208, 0.9538], ["N", 0.6359, 0.6523, 0.8044], ["N", 0.9028, 0.6898, 0.6602], ["N", 0.5901, 0.4667, 0.5204], ["Si", 0.2929, 0.1775, 0.6087], ["Si", 0.6134, 0.7856, 0.9157], ["N", 0.7131, 0.0877, 0.5815], ["N", 0.0051, 0.4618, 0.7321], ["N", 0.5856, 0.0972, 0.9828], ["N", 0.6367, 0.4582, 0.7465], ["N", 0.9898, 0.0118, 0.4769], ["N", 0.1551, 0.6048, 0.4481], ["N", 0.2385, 0.1804, 0.7316], ["Si", 0.3966, 0.2022, 0.7363], ["Si", 0.3339, 0.7061, 0.5421], ["Si", 0.3306, 0.6819, 0.7681], ["Si", 0.9522, 0.4289, 0.5028], ["Si", 0.1732, 0.4781, 0.8142], ["N", 0.3564, 0.6822, 0.6602], ["N", 0.6745, 0.4477, 0.6005], ["Si", 0.9463, 0.4441, 0.7796], ["N", 0.4271, 0.3478, 0.7211], ["N", 0.9697, 0.6012, 0.9227], ["Si", 0.4879, 0.4668, 0.7513], ["N", 0.0423, 0.7903, 0.9043], ["N", 0.3104, 0.8049, 0.5841], ["N", 0.1433, 0.602, 0.6253], ["N", 0.842, 0.6944, 0.8573], ["Si", 0.8877, 0.8939, 0.4859], ["N", 0.3819, 0.0961, 0.9316], ["N", 0.8111, 0.8377, 0.7968], ["Si", 0.8135, 0.7725, 0.5672], ["N", 0.0992, 0.9278, 0.5437], ["N", 0.8366, 0.3888, 0.5349], ["N", 0.8685, 0.2393, 0.7092], ["N", 0.1473, 0.9988, 0.9189], ["Si", 0.1042, 0.0124, 0.825], ["N", 0.4363, 0.6132, 0.7355], ["Si", 0.2664, 0.5602, 0.6504], ["N", 0.8727, 0.9874, 0.9164], ["Si", 0.9173, 0.4663, 0.9146], ["Si", 0.5566, 0.4607, 0.6373], ["N", 0.8266, 0.4517, 0.668], ["N", 0.4269, 0.1799, 0.4889], ["N", 0.048, 0.292, 0.6707], ["N", 0.1856, 0.1046, 0.9908], ["N", 0.2145, 0.0467, 0.604], ["Si", 0.8547, 0.1329, 0.5926], ["N", 0.4107, 0.4092, 0.4537], ["N", 0.8471, 0.38, 0.9527], ["N", 0.4527, 0.5532, 0.8758], ["Si", 0.4552, 0.9191, 0.5087], ["Si", 0.3343, 0.8681, 0.8174], ["Si", 0.8955, 0.9632, 0.7933], ["N", 0.5992, 0.0994, 0.437], ["N", 0.0525, 0.9593, 0.778], ["Si", 0.7569, 0.3555, 0.6335], ["Si", 0.7096, 0.4836, 0.5498], ["N", 0.1338, 0.8312, 0.6424], ["N", 0.4342, 0.9884, 0.8382], ["N", 0.5262, 0.8278, 0.6974], ["Si", 0.1223, 0.6672, 0.9282], ["N", 0.8167, 0.0575, 0.765], ["Si", 0.2286, 0.2218, 0.7817], ["Si", 0.3763, 0.139, 0.8334], ["N", 0.3355, 0.9889, 0.5297], ["N", 0.2446, 0.4333, 0.8576], ["Si", 0.0507, 0.7798, 0.5374]]}, "definitions": "The barrier for holes is the channel's valence edge less the insulator's, and that for electrons is the insulator's conduction edge less the channel's. By our own rule, the glass's valence edge passes over one filled level for every 20 anions, which in oxides usually puts it 0.2 to 0.7 eV under the highest, and with nitrogen can put it further. Its conduction edge passes over up to as many empty levels that are spread over fewer than ten atoms.", "notes_on_the_results": {"why_null": "Most of this design's stacks have no gap, so charge can cross their interfaces and pin the line-up. The mean barriers are left null, as are those of each stack with no gap."}, "run_times": ["r²SCAN and HSE06 on the channel's crystal in our DFT code (8 atoms): 40 s on 16 vCPUs (AMD EPYC).", "melt, quench and vibrations of the glass with PET-MAD, 6 runs (133 atoms): 1,193 to 2,616 s each on 4 vCPUs (AMD EPYC, Intel Xeon).", "r²SCAN relaxation of the glass in our DFT code, 4 runs (133 atoms): 79 to 290 s each on 16 vCPUs (AMD EPYC, Intel Xeon).", "levels of the glass in our DFT code, once with HSE06 and twice with dielectric-dependent PBE0, 4 runs (133 atoms): 159 to 554 s each on 16 vCPUs (AMD EPYC).", "r²SCAN relaxation of the glass in our DFT code, with no result, 2 runs: 426 to 489 s each on 16 vCPUs (AMD EPYC, Intel Xeon).", "melt and quench of the insulator on the channel with PET-MAD, 10 runs (262 atoms): 524 to 1,491 s each on 16 vCPUs (AMD EPYC, Intel Xeon).", "r²SCAN relaxation of the stack in our DFT code, 10 runs (262 atoms): 174 to 521 s each on 16 vCPUs (Intel Xeon)."]}